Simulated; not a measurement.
{"formula": "Ca3Ga2Al4", "space_group": "C2/m", "property": "optical response and colour of a metal", "method": {"name": "r²SCAN", "program": "dft", "known_error": "In our tests on 21 metals, its reflectance near 633 nm missed the measured one by 4 percentage points in the median, but by 19 to 28 in copper, TiN and AuAl₂, and in an earlier test by 38 in VN."}, "notes": ["The spectrum is that of independent particles, without local fields or spin–orbit coupling. The free electrons' damping isn't calculated, but taken as 0.1 eV. The transitions between bands are smeared by 0.1 eV, and their lifetimes, which would smooth peaks and dips, are left out.", "A reflectance is a flat surface's at normal incidence, and the colour is that of its mirror reflection in daylight. They and ε are means over polarisations. The film is free-standing and has that mean ε, and the sunlight is AM1.5G. The sphere is far smaller than the wavelength, and a value for a range is a mean over photon energy.", "The lowest plasmon is taken as the first energy at which ε₁ rises through zero with an ε₂ under 2, or under 5 if that zero is sharp. The strongest peak of energy loss can lie far higher. Over 8 eV ε₁ often grazes zero, so the plasmon can be many eV wide, and another zero could have counted. Its energy hasn't been tested against measurement."], "values": {"unscreened_plasma_energy_of_free_electrons_eV": 3.03, "least_unscreened_plasma_energy_over_polarisations_eV": 2.52, "polarisation_of_plasmon_and_onset": "in the direction in which the crystal conducts best", "lowest_plasmon_eV": 12.88, "interband_onset_eV": null, "reflectance_percent": {"450 nm": 58, "550 nm": 58, "633 nm": 58, "650 nm": 58}, "permittivity_at_633_nm": {"ε1": 1.2, "ε2": 25}, "interband_ε2": {"0.5 eV": 58, "0.75 eV": 36, "1 eV": 20, "1.25 eV": 22, "1.5 eV": 29, "2 eV": 25, "3 eV": 16, "5 eV": 4.7}, "colour_CIELAB": {"L*": 81, "a*": 0, "b*": 0, "C*": 0}, "sunlight_absorbed_by_an_opaque_piece_percent": 43, "daylight_through_a_10_nm_film_percent": 18, "width_of_hyperbolic_range_eV": 0.0, "absorption_of_a_small_sphere_in_water_um2_per_um3": {"400 to 700 nm": 13, "700 to 1350 nm": 4.6}, "mean_interband_ε2_from_800_to_2500_nm": 31}, "structure": {"cell": {"a": 10.845, "b": 4.514, "c": 8.731, "beta": 107.35}, "sites": [["Ca", "2a", 0, 0, 0], ["Ca", "4i", 0.3604, 0, 0.3196], ["Ga", "4i", 0.3429, 0, 0.6821], ["Al", "4i", 0.0953, 0, 0.4241], ["Al", "4i", 0.2734, 0, 0.9381]], "relaxed_in": "r²SCAN", "starting_structure": "a calculated one from the Alexandria database"}, "ground_state": {"method": "r²SCAN", "program": "dft", "energy_above_hull_meV_per_atom": 54, "magnetic_order": "none"}, "notes_on_the_results": {"notes": ["The free electrons' plasma energy is 3.03 eV (3.6 along b, 2.8 along a and 2.5 perpendicular to the ab plane). The plasmon is given for light polarised in the direction in which the crystal conducts best. That polarisation's ε₁ first rises through zero at 1.00 eV, but with an ε₂ of 15 that is too damped to count as a plasmon. The lowest zero that is sharp, or has little loss, is the plasmon at 12.88 eV.", "Up to 8 eV, the mean ε₂ of the transitions between bands has local peaks of 58 at 0.5 eV and 28 at 1.6 eV. For light polarised in the direction in which the crystal conducts best, the ε₂ of the transitions between bands is already over 1 at 0.3 eV, the lowest energy that is looked at, so no onset is given. A clear window, in which it stays under 1 just above the plasmon, is looked for only where the plasmon lies under 5 eV.", "At 633 nm, by axis, ε is −6.9 + 23i at 50° from a, 4.8 + 25i along b and 5.7 + 27i at 33° from c. Depending on the polarisation, the reflectance runs from 55 to 62%, a contrast of 7 points.", "The absorption of a small sphere of it in water has no strong, clear peak between 0.5 and 5 eV, but rises to 105 μm² per μm³ by 5 eV. The sphere's plasmon needs ε₁ near −3.5 and a small ε₂.", "From 0.3 eV, the lowest energy that is looked at, to 1.09 eV, ε₁ is negative for one polarisation and positive for another, and that is the widest of several such stretches. But to count as hyperbolic it has to be larger in size than ε₂ in both, and no such range is 0.05 eV wide. Within that stretch it comes nearest at 0.34 eV, where ε is −68 + 82i along b and 38 + 78i at 5° from c."]}, "run_times": {"this_property": ["r²SCAN single point with independent-particle optics (9 atoms, 375 k-points, 108 bands, k·p interpolation between the k-points): 37 s on 16 vCPUs (AMD EPYC)."]}}